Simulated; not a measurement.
{"formula": "MoF5", "space_group": "C2/m", "property": "relaxed structure and ground state", "method": {"name": "PBE0", "program": "dft", "in_general": "The crystal is relaxed with density functional theory in a plane-wave PAW code, using PBE0, a hybrid functional with a quarter of exact exchange, with spin. DFT starts from a learned potential's guess (PET-MAD or PET-OMat) where that lies near the starting structure, and from the starting structure too where the guess goes far. A few collinear magnetic orders are tried wherever a moment survives, and the relaxation keeps the starting symmetry unless such an order lowers it. All this is at 0 K, for perfectly ordered crystals, without zero-point energy, spin–orbit coupling, a Hubbard U or long-range dispersion forces. Here r²SCAN relaxes each crystal first and searches its magnetic orders. PBE0 then relaxes it again on a coarser k-mesh, and its energy is corrected to the usual mesh by the change that r²SCAN shows between the two. In HSE06, where we tested it, that leaves an error of about 2 meV per atom in an insulator, and up to 20 in a metal. Where both functionals give a crystal no moments and a gap of over 0.15 eV, and r²SCAN shows that the coarser mesh displaces its structure, that is corrected in the same way."}, "caution": "Some of these results are doubtful; see the notes after them.", "structure": {"cell": {"a": 10.372, "b": 14.681, "c": 6.098, "beta": 87.46}, "sites": [["Mo", "4g", 0, 0.1979, 0], ["Mo", "4i", 0.2538, 0, 0.7774], ["F", "4i", 0.1521, 0, 0.5456], ["F", "4i", 0.2991, 0, 0.0592], ["F", "8j", 0.0725, 0.1758, 0.2575], ["F", "8j", 0.1149, 0.2841, 0.8995], ["F", "8j", 0.1276, 0.0994, 0.8887], ["F", "8j", 0.1358, 0.4106, 0.3199]], "relaxed_in": "PBE0", "starting_structure": "a calculated one from the Materials Project", "before_relaxation": {"space_group": "C2/m", "cell": {"a": 9.505, "b": 14.109, "c": 5.052, "beta": 96.62}, "sites": [["Mo", "4g", 0, 0.2069, 0], ["Mo", "4i", 0.2596, 0, 0.7422], ["F", "4i", 0.1328, 0, 0.4434], ["F", "4i", 0.3372, 0, 0.0886], ["F", "8j", 0.1055, 0.1878, 0.3192], ["F", "8j", 0.1186, 0.2966, 0.8807], ["F", "8j", 0.1272, 0.1024, 0.8696], ["F", "8j", 0.1272, 0.4053, 0.3667]]}}, "values": {"volume_Å3_per_atom": 19.33, "density_g_per_cm3": 2.73, "formation_energy_eV_per_atom": -2.588, "band_gap_eV": 3.36, "least_direct_gap_eV": 3.38, "magnetic_order": "ferrimagnetic", "net_spin_moment_μB_per_formula_unit": 0.0, "largest_atomic_spin_moment_μB": 0.48}, "notes_on_the_results": {"notes": ["Relaxed MoF₅: space group C2/m, 24 atoms in the primitive cell, 19.33 Å³ per atom, 2.73 g/cm³", "Neighbours: Mo1 and Mo2 have 6 F (4 at 1.80 to 1.83 and 2 at 2.05 to 2.06 Å) [MoF₆ octahedron, uneven bonds, angles 83 to 97°]. F1, F2, F3, F4 and F6 have 1 Mo at 1.80 to 1.83 Å. F5 has 2 Mo at 2.05 and 2.06 Å (179° apart).", "The strongest bonds, judged by their lengths, form separate Mo₄F₂₀ groups, and the shortest contact between those is F–F at 3.18 Å.", "Formation energy: −2.588 eV per atom, from bcc Mo (space group Im-3m) and F₂ molecules.", "Magnetism: ferrimagnetic, with no net moment. Its opposed Mo moments are equal, as in an antiferromagnet, and it counts as ferrimagnetic only because no symmetry relates their sites. Spins are opposed in all of the Mo1–Mo2 pairs at 4.11 Å and in all at 5.32 Å. The pairs that F bridges at over 140° are Mo–F–Mo at 4.11 Å (179°), all opposed. The moments within atomic spheres, whose radii are about 0.4 of each atom's shortest bond and so grow with it, are Mo1 0.48, Mo2 −0.48, F4 0.06, F6 −0.06 μB. r²SCAN searched the magnetic orders from 23 collinear starts, and its best with opposed spins was then relaxed in PBE0, as were parallel spins. In PBE0 it lies 18.4 meV per Mo below them. In r²SCAN itself, the best order with opposed spins lies 29 meV per Mo below parallel spins.", "r²SCAN had relaxed the crystal to 14.60 Å³ per atom.", "Band gap (PBE0): 3.36 eV, from the top of the valence bands at Γ in the spin of the negative moments to the bottom of the conduction bands at Γ in the other. The least direct gap within one spin is 3.38 eV, at the zone-boundary point k = (0.5, 0.5, 0.5). On this structure r²SCAN's gap is 0.87 eV, and its least direct gap within one spin is 0.89 eV. Here k is in the reciprocal axes of the conventional cell."], "on_the_method": {"caveats": ["Its layers, chains or molecules are all but unbound in this functional, so its volume probably depends on where the relaxation stopped."]}}, "run_times": {"this_calculation": ["r²SCAN single point, 33 runs (spin-polarised): from 5 s (24 atoms, 45 k-points, light settings) to 32 s (48 atoms, 3×3×3 k-mesh, light settings) on 16 vCPUs, summing to 6.5 min.", "r²SCAN single point (24 atoms, 45 k-points, light settings): 10 s on 4 vCPUs (AMD EPYC).", "r²SCAN relaxation, 6 runs (spin-polarised): from 12 s (24 atoms, 120 k-points, 2 steps) to 32 s (48 atoms, 3×3×3 k-mesh, 9 steps) on 16 vCPUs (AMD EPYC), summing to 2.1 min.", "PBE0 single point, 3 runs (24 atoms, spin-polarised): from 54 s to 70 s (both of those: 24 k-points) on 16 vCPUs (AMD EPYC), summing to 3.1 min.", "PBEsol+U single point, 4 runs (24 atoms, 9 k-points, spin-polarised): 6 to 7 s each on 4 vCPUs (AMD EPYC), summing to 27 s.", "PBEsol+U search for the lowest filling of the orbitals, 2 runs (24 atoms, 9 k-points, spin-polarised, light settings): 59 to 89 s each on 4 vCPUs (AMD EPYC).", "PBE0 single point, 2 runs (24 atoms, 24 k-points, spin-polarised): 2.6 to 6.8 min each on 16 vCPUs.", "PBE0 relaxation, 4 runs (24 atoms, 24 k-points, spin-polarised): from 58 s (2 steps) to 16 min (14 steps) on 16 vCPUs, summing to 33 min.", "r²SCAN single point with band energies, 2 runs (24 atoms, 90 k-points, spin-polarised): 26 s (bands at 108 k-points) and 31 s (bands at 78 k-points) on 16 vCPUs (AMD EPYC).", "PBE0 single point with band energies (24 atoms, 16 k-points, bands at 5 k-points, spin-polarised): 3.2 min on 16 vCPUs (AMD EPYC).", "Together these used 16 vCPU-hours."]}}